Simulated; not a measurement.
{"step": "HfH(NH)* → Hf(NH)* + H*", "face": "HfN(100)", "about": "Part of a network of reactions for the thermal atomic layer deposition of HfN on itself. The slab was cut from the crystal at rev-vdW-DF2's lattice (a = 4.529 Å), and is 6.9 Å thick, with its lowest 50% of atoms held and Hf and N outermost. In rev-vdW-DF2 it had the lowest surface energy of 6 endings with the film's own formula, of 6 low-index faces that aren't polar, each in its smallest cell. In rev-vdW-DF2's tests of this slab with Cl, CO and an adatom, a finer k-mesh than the energies' moved an energy of adsorption by up to 0.02 eV (1.1%), a wider cell (where the site was the same) by 0.01 eV (0.6%), and more held layers by 0.07 eV (3.0%), where the percentages are of those energies' mean size. Its low work function can bring the program's warning of density in the vacuum, but 7.5 Å more vacuum moved the energies of NH₃, NH₂ and Br by at most 0.001 eV (0.1% of their binding). Vibrations are taken on a rigid slab, so by the reduced mass the stretch of a bond to one of its N, other than H's, can be a quarter or more too low.", "method": "Plane-wave PAW DFT in our DFT code. rev-vdW-DF2 made the structures and vibrations, from starts that learned potentials proposed, and r²SCAN+rVV10, optB88-vdW and RPBE are single points on those structures. optB88-vdW is close kin to rev-vdW-DF2, so their agreement shows little, and RPBE has no dispersion, so it binds large fragments too weakly. A star marks what is adsorbed. Each fragment is alone in its cell on a clean face, where a film that grows is crowded and rough. Energies are electronic, with no zero-point energy unless they say so. The slab is Hf40N40, with its lowest 40 atoms held, in a cell of 1.03 nm² by 22.5 Å, with a dipole correction. Its k-mesh is 2×2 shifted for structures and 3×3 for energies, which are extrapolated from a Gaussian smearing of 0.2 eV. Each energy had a search for lower electronic states. rev-vdW-DF2's also tested for a magnet, and the other methods have spin only where it found one. Wavenumbers are with the slab held still, so by the reduced mass the stretch of a bond to one of its atoms is too low, by up to about half where that atom is much the lighter. Reactants and products are each at their lowest found, and apart, from runs that aren't among those timed here. Atoms count as bonded within 1.22 times the sum of their covalent radii plus 0.1 Å, and hollows of different stacking aren't told apart.", "search": "The learned potential PET-MAD began 18 scans and 40 guesses with the bonds half made, and refined the lowest, which it also tried at 24 other places. Another learned potential climbed from 32 copies of the lowest tops. DFT tried 1 of the lowest paths, and a lower one may exist. Moves between sites and conformers are taken to be faster than the step. One calculator jumped between all these structures, which is the likely cause of any warning on its trajectory's energy.", "known_errors": ["Against 15 barriers of small molecules on Ru, Rh, Ir and NiAl, derived from measurements (three are those of functionals that match molecular beams, one of them RPBE), the mean absolute error was 0.41 eV (46% of the mean size) in rev-vdW-DF2, 0.50 (55%) in r²SCAN+rVV10, 0.35 (39%) in optB88-vdW and 0.16 (18%) in RPBE. On average rev-vdW-DF2 put the 7 from the gas 0.56 eV (77%) too low, the 5 splittings on the surface 0.29 eV (31%) too low and the 3 recombinations 0.28 eV (22%) too high. In rev-vdW-DF2, 29 differences between them of over 0.2 eV (0.87 on average) were 58% off, and 86% had the right sign. So rev-vdW-DF2 missed our pass mark (0.2 eV and 25%, with differences under 50% off and 85% right in sign). RPBE met it. Trends between faces are barely tested. No measured case had a halogen, a precursor or a large ligand, or was on Mo or a silicide.", "In all 26 whole reactions that were checked against tabulated enthalpies (of metal halides, carbonyls and RuO₄), all four methods put the way from the gaseous precursor to the film too far uphill, by a mean 1.6 to 1.9 eV a molecule (47% to 57% of the mean size). Their spread doesn't show this error, and how it's shared among the steps is unknown.", "A random 162 steps were searched again on PET-MAD alone, about three times as hard and from another seed. In rev-vdW-DF2 its top was over 0.1 eV lower (about 14% of a typical barrier) in 24, and that much higher in 11. Only 10 of the lower ones were converged saddles that lead to the products, and those were at most 0.5 eV lower.", "As a test of the program alone, VASP made r²SCAN+rVV10 single points on the same structures for 1099 steps of smaller fragments without spin. Its barriers differed from our DFT code's by a mean 0.004 eV (0.6% of their mean size), and by at most 0.03."], "outcome": "The top is a saddle that was converged on DFT's forces, with a negative curvature along its mode. DFT relaxations from its two sides gave the structures before and after it. Those could stop at 0.05 eV/Å, so either may be a shelf and no true minimum.", "top_above_the_reactants_eV": {"rev-vdW-DF2": 1.02, "r²SCAN+rVV10": 1.1, "optB88-vdW": 1.02, "RPBE": 1.04, "range": "0.08 eV, 8% of their mean size (0.08 eV without RPBE)"}, "reaction_energy_eV": {"rev-vdW-DF2": 0.77, "r²SCAN+rVV10": 0.8, "optB88-vdW": 0.74, "RPBE": 0.7, "range": "0.10 eV, 13% of their mean size (0.06 eV without RPBE)", "signs": "agree"}, "rates": {"about": "By transition-state theory, at kT/h over the highest in free energy of the top and the two sides, with no tunnelling, diffusion or count of equivalent paths. Where two fragments meet, a constant is per site, and is to be multiplied by both coverages. The adsorbate's atoms vibrate harmonically on a rigid slab, with imaginary modes and those under 50 cm⁻¹ raised to that, which understates the entropy of what is loosely bound.", "°C": [200, 300, 400], "forward": {"rev-vdW-DF2_zero_point_change_to_the_top_eV": -0.07, "rev-vdW-DF2_prefactor_over_the_top_at_300_°C_per_s": "1.3e+13", "log10_rate_constant_per_s": {"rev-vdW-DF2": [2.8, 4.7, 6.0], "r²SCAN+rVV10": [2.0, 4.0, 5.4], "optB88-vdW": [2.9, 4.8, 6.1], "RPBE": [2.6, 4.5, 5.8], "range": [0.9, 0.8, 0.7], "range_without_RPBE": [0.9, 0.8, 0.7]}}, "backward": {"rev-vdW-DF2_zero_point_change_to_the_top_eV": -0.02, "rev-vdW-DF2_prefactor_over_the_top_at_300_°C_per_s": "4.9e+12", "log10_rate_constant_per_s": {"rev-vdW-DF2": [10.2, 10.7, 11.0], "r²SCAN+rVV10": [9.7, 10.2, 10.6], "optB88-vdW": [9.9, 10.4, 10.8], "RPBE": [9.3, 9.9, 10.3], "range": [0.9, 0.8, 0.7], "range_without_RPBE": [0.5, 0.5, 0.4]}}}, "in_rev-vdW-DF2": {"apart": {"HfH(NH)*": "Hf to 4 Hf and 1 N; H to 1 Hf; N to 1 Hf", "Hf(NH)*": "Hf to 4 Hf and 1 N; N to 1 Hf", "H*": "H to 1 Hf"}, "along_the_path": {"before": {"eV_against_the_top_on_the_structures_mesh": -1.04, "parting_Hf1–H2_Å": 2.1, "bonded": "Hf to 4 Hf and 1 N; H to 1 Hf; N to 1 Hf"}, "top": {"eV_against_the_top_on_the_structures_mesh": 0.0, "parting_Hf1–H2_Å": 3.95, "bonded": "Hf to 4 Hf and 1 N; H to 1 Hf; N to 1 Hf"}, "after": {"eV_against_the_top_on_the_structures_mesh": -0.24, "parting_Hf1–H2_Å": 5.01, "bonded": "Hf to 4 Hf and 1 N; H to 1 Hf; N to 1 Hf"}}, "at_the_top": {"bonds_to_the_slab_Å": {"Hf1–N(s)": [2.1], "Hf1–Hf(s)": [3.07, 3.14, 3.19, 3.21], "H2–Hf(s)": [2.02], "N3–Hf(s)": [2.12]}, "own_bonds_Å": {"Hf1–N3": 1.96, "N3–H4": 1.02}, "bader_charge_e": -0.76, "bader_charges_e": {"Hf1": 0.91, "H2": -0.57, "N3": -1.46, "H4": 0.36}, "work_function_eV": {"clean": 2.87, "with_it": 3.13}, "d_band_centre_of_the_bonded_atoms_when_clean_eV": 1.44, "largest_move_of_a_slab_atom_Å": 0.23, "wavenumbers_cm-1": "178i 62 85 149 163 254 417 522 641 756 1136 3412", "structure_Å": "Hf1 0.00 0.00 2.11; H2 0.43 3.90 1.65; N3 -0.84 -1.77 2.17; H4 -0.97 -2.41 2.96; Hf(s) 2.14 -0.99 -0.04; Hf(s) -0.98 -2.08 0.08; Hf(s) 1.05 2.16 -0.02; Hf(s) -2.02 1.06 -0.05; N(s) 0.05 0.01 0.01; Hf(s) 0.08 5.02 0.01"}}, "run_times": ["a search for a fragment's poses with the learned potential PET-MAD (84 atoms): 191 s on 16 vCPUs (Intel Xeon).", "a search for a step's saddles with the learned potential PET-MAD (84 atoms): 855 s on 16 vCPUs (AMD EPYC).", "rev-vdW-DF2 search for a saddle and its ends in our DFT code, with the learned potential PET-MAD choosing the steps (84 atoms): 940 s on 16 vCPUs (Intel Xeon).", "rev-vdW-DF2 relaxation of a slab in our DFT code (80 atoms): 41 s on 16 vCPUs (AMD EPYC).", "rev-vdW-DF2 single point on a slab in our DFT code, with a search for lower electronic states, 3 runs (80 to 84 atoms): 29 to 457 s each on 16 vCPUs (AMD EPYC).", "r²SCAN+rVV10 single point on a slab in our DFT code, with a search for lower electronic states, 2 runs (80 to 84 atoms): 399 to 474 s each on 16 vCPUs (Intel Xeon).", "optB88-vdW single point on a slab in our DFT code, with a search for lower electronic states, 2 runs (80 to 84 atoms): 83 to 164 s each on 16 vCPUs (Intel Xeon).", "RPBE single point on a slab in our DFT code, with a search for lower electronic states, 2 runs (80 to 84 atoms): 51 to 99 s each on 16 vCPUs (AMD EPYC, Intel Xeon).", "searches for saddles and their ends with a learned potential, and not DFT (84 atoms): 16 s on one shared H100.", "rev-vdW-DF2 force constants of an adsorbate by finite differences in our DFT code (84 atoms): 310 s on 16 vCPUs (AMD EPYC)."]}